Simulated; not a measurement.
{"formula": "Y3As2Se", "space_group": "Immm", "property": "orbital make-up of the electronic states", "method": {"name": "r²SCAN, with Löwdin's projections of the states", "program": "our DFT code", "known_error": "In our tests on 61 crystals, our DFT code and VASP agreed within 0.05 eV on a centre and 1 point on a share nine times in ten, but another choice of orbitals often changes a share by 10 to 60% of itself, and typically moves a centre by 0.1 eV, or by 0.3 for an early metal's d and 0.7 for a metal's p."}, "notes": ["Our DFT code projects the states on free atoms' orbitals, made orthogonal by Löwdin's method, and our own script averages over energy, so counts and shares are approximate.", "A shell's centre is the mean energy of the middle 80% of its filled states, over all its element's atoms, and its marks are the means around their 10% and 90% points. Its count includes its share of the bonds, so a formally empty shell has one too.", "Energies are from the Fermi level, and states are counted down to −17 eV. A shell may have gaps between its marks, so its centre is a mean and needn't be a level. Weight in a distant band can pull a mark far out, and the centre too.", "Densities of states are of both spins, and are converged to about 5%, except beside narrow peaks and in dips. Those at the Fermi level are averaged over about 0.1 eV, so beside a steep edge they take in its tail.", "The rest of the states lies in shells that aren't named, such as most elements' outer s, or in no orbital, as between the atoms. Most metals' empty p shells aren't projected on, so their neighbours' counts and shares take in part of that weight.", "The d shell of Y is wide enough to take in part of the neighbours' states, so its weight in the filled states and at the Fermi level can be too high.", "These states are calculated without spin–orbit coupling, which would split Se 4p."], "values": {"filled_shells": {"Y 4d": {"electrons_per_atom": 2.0, "centre_eV": null, "lower_mark_eV": null, "upper_mark_eV": -0.9}, "As 4s": {"electrons_per_atom": 1.5, "centre_eV": -11.33, "lower_mark_eV": -11.7, "upper_mark_eV": -10.9}, "As 4p": {"electrons_per_atom": 4.0, "centre_eV": -3.2, "lower_mark_eV": -4.6, "upper_mark_eV": -2.3}, "Se 4p": {"electrons_per_atom": 4.7, "centre_eV": -4.83, "lower_mark_eV": -5.6, "upper_mark_eV": -3.4}}, "states_at_the_fermi_level_per_eV_per_atom": 0.26, "mean_states_per_eV_per_atom_in_ranges_from_the_fermi_level": {"−1.5 to 0 eV": 0.11, "−0.3 to 0 eV": 0.22, "0 to 0.3 eV": 0.29, "0 to 1.5 eV": 0.46}, "shares_at_the_fermi_level_percent": {"Y 4d": 82, "As 4p": 9, "Se 4p": 4, "the rest": 5}, "states_at_the_fermi_level_per_eV_per_atom_of_its_element": {"Y 4d": 0.42, "As 4s": 0.002, "As 4p": 0.072, "Se 4p": 0.055}}, "structure": {"cell": {"a": 4.103, "b": 5.795, "c": 12.325}, "sites": [["Y", "2a", 0, 0, 0], ["Y", "4i", 0, 0, 0.3268], ["As", "4j", 0.5, 0, 0.1649], ["Se", "2d", 0.5, 0, 0.5]], "relaxed_in": "r²SCAN", "starting_structure": "a calculated one from the Open Quantum Materials Database"}, "ground_state": {"method": "r²SCAN", "program": "our DFT code", "energy_above_hull_meV_per_atom": 0, "magnetic_order": "none"}, "notes_on_the_results": {"notes": ["Part of Y 4d lies far down, among the s bands, which pull its lower mark down to −9.7 eV, and can pull its centre too, which comes out at −3.75 eV, so neither is given as a value.", "Within 1.5 eV of the Fermi level the density of states, per eV and atom and averaged over about 0.1 eV, is highest (0.74) at the upper end of that range. Within 1.5 eV of the Fermi level it is lowest (0.014) at −1.35 eV."]}, "run_times": {"this_property": ["Our DFT code, r²SCAN single point with density of states (6 atoms, 9×9×9 k-mesh, 17×17×17 k-mesh for the density of states): 29 s on 16 vCPUs (AMD EPYC)."]}}